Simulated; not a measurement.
{"step": "cyclo[C(CH2CH3)CH2CHCHCHCH]* → PhEt* + H*", "abbreviations": {"PhEt": "ethylbenzene, C8H10"}, "face": "Ru(0001)", "about": "Part of a network of reactions for the thermal atomic layer deposition of Ru on itself. The slab was cut from the crystal at rev-vdW-DF2's lattice (a = 2.711, c = 4.276 Å), and is 6.4 Å thick, with its lowest 50% of atoms held. In rev-vdW-DF2's tests of this slab with Cl, CO and an adatom, a finer k-mesh than the energies' moved an energy of adsorption by up to 0.01 eV (0.5%), a wider cell (where the site was the same) by 0.01 eV (0.6%), and more held layers by 0.07 eV (3.3%), where the percentages are of those energies' mean size.", "method": "Plane-wave PAW DFT in our DFT code. rev-vdW-DF2 made the structures and vibrations, from starts that learned potentials proposed, and r²SCAN+rVV10, optB88-vdW and RPBE are single points on those structures. optB88-vdW is close kin to rev-vdW-DF2, so their agreement shows little, and RPBE has no dispersion, so it binds large fragments too weakly. A star marks what is adsorbed. Each fragment is alone in its cell on a clean face, where a film that grows is crowded and rough. Energies are electronic, with no zero-point energy unless they say so. The slab is Ru64, with its lowest 32 atoms held, in a cell of 1.02 nm² by 25 Å, with a dipole correction. Its k-mesh is 2×2 shifted for structures and 3×3 shifted for energies, which are extrapolated from a Gaussian smearing of 0.2 eV. Each energy had a search for lower electronic states. rev-vdW-DF2's also tested for a magnet, and the other methods have spin only where it found one. Wavenumbers are with the slab held still, so by the reduced mass the stretch of a bond to one of its atoms is too low, by up to about half where that atom is much the lighter. Reactants and products are each at their lowest found, and apart, from runs that aren't among those timed here. Atoms count as bonded within 1.22 times the sum of their covalent radii plus 0.1 Å, and hollows of different stacking aren't told apart.", "search": "The learned potential PET-MAD began 18 scans and 40 guesses with the bonds half made, and refined the lowest, which it also tried at 24 other places. Another learned potential climbed from 32 copies of the lowest tops. DFT tried 3 of the lowest paths, and a lower one may exist. Moves between sites and conformers are taken to be faster than the step. One calculator jumped between all these structures, which is the likely cause of any warning on its trajectory's energy.", "known_errors": ["Against 15 barriers of small molecules on Ru, Rh, Ir and NiAl, derived from measurements (three are those of functionals that match molecular beams, one of them RPBE), the mean absolute error was 0.41 eV (46% of the mean size) in rev-vdW-DF2, 0.50 (55%) in r²SCAN+rVV10, 0.35 (39%) in optB88-vdW and 0.16 (18%) in RPBE. On average rev-vdW-DF2 put the 7 from the gas 0.56 eV (77%) too low, the 5 splittings on the surface 0.29 eV (31%) too low and the 3 recombinations 0.28 eV (22%) too high. In rev-vdW-DF2, 29 differences between them of over 0.2 eV (0.87 on average) were 58% off, and 86% had the right sign. So rev-vdW-DF2 missed our pass mark (0.2 eV and 25%, with differences under 50% off and 85% right in sign). RPBE met it. Trends between faces are barely tested. No measured case had a halogen, a precursor or a large ligand, or was on Mo or a silicide.", "A random 162 steps were searched again on PET-MAD alone, about three times as hard and from another seed. In rev-vdW-DF2 its top was over 0.1 eV lower (about 14% of a typical barrier) in 24, and that much higher in 11. Only 10 of the lower ones were converged saddles that lead to the products, and those were at most 0.5 eV lower.", "As a test of the program alone, VASP made r²SCAN+rVV10 single points on the same structures for 1099 steps of smaller fragments without spin. Its barriers differed from our DFT code's by a mean 0.004 eV (0.6% of their mean size), and by at most 0.03."], "outcome": "The top is a saddle that was converged on DFT's forces, with a negative curvature along its mode. DFT relaxations from its two sides gave the structures before and after it. Those could stop at 0.05 eV/Å, so either may be a shelf and no true minimum.", "top_above_the_reactants_eV": {"rev-vdW-DF2": 0.46, "r²SCAN+rVV10": 0.51, "optB88-vdW": 0.51, "RPBE": 0.39, "range": "0.12 eV, 26% of their mean size (0.05 eV without RPBE)"}, "reaction_energy_eV": {"rev-vdW-DF2": -0.67, "r²SCAN+rVV10": -0.73, "optB88-vdW": -0.59, "RPBE": -0.73, "range": "0.14 eV, 21% of their mean size (0.14 eV without RPBE)", "signs": "agree"}, "rates": {"about": "By transition-state theory, at kT/h over the highest in free energy of the top and the two sides, with no tunnelling, diffusion or count of equivalent paths. Where two fragments meet, a constant is per site, and is to be multiplied by both coverages. The adsorbate's atoms vibrate harmonically on a rigid slab, with imaginary modes and those under 50 cm⁻¹ raised to that, which understates the entropy of what is loosely bound.", "°C": [200, 300, 400], "forward": {"rev-vdW-DF2_zero_point_change_to_the_top_eV": -0.12, "rev-vdW-DF2_prefactor_over_the_top_at_300_°C_per_s": "3.1e+13", "log10_rate_constant_per_s": {"rev-vdW-DF2": [9.7, 10.5, 11.0], "r²SCAN+rVV10": [9.3, 10.1, 10.7], "optB88-vdW": [9.3, 10.1, 10.7], "RPBE": [10.5, 11.1, 11.5], "range": [1.2, 1.0, 0.8], "range_without_RPBE": [0.4, 0.4, 0.3]}}, "backward": {"rev-vdW-DF2_zero_point_change_to_the_top_eV": -0.01, "rev-vdW-DF2_prefactor_over_the_top_at_300_°C_per_s": "7.3e+12", "log10_rate_constant_per_s": {"rev-vdW-DF2": [0.8, 3.0, 4.5], "r²SCAN+rVV10": [-0.2, 2.1, 3.7], "optB88-vdW": [1.3, 3.3, 4.8], "RPBE": [1.0, 3.1, 4.6], "range": [1.5, 1.2, 1.1], "range_without_RPBE": [1.5, 1.2, 1.1]}}}, "in_rev-vdW-DF2": {"apart": {"cyclo[C(CH2CH3)CH2CHCHCHCH]*": "C to 1 Ru (×5)", "PhEt*": "C to 1 Ru (×5)", "H*": "H to 3 Ru"}, "along_the_path": {"before": {"eV_against_the_top_on_the_structures_mesh": -0.47, "parting_C17–H19_Å": 1.12, "bonded": "C to 1 Ru (×5)"}, "top": {"eV_against_the_top_on_the_structures_mesh": 0.0, "parting_C17–H19_Å": 1.66, "bonded": "C to 1 Ru (×5); H to 1 Ru"}, "after": {"eV_against_the_top_on_the_structures_mesh": -1.05, "parting_C17–H19_Å": 3.48, "bonded": "C to 1 Ru (×5); H to 3 Ru"}}, "at_the_top": {"bonds_to_the_slab_Å": {"C8–Ru(s)": [2.19], "C9–Ru(s)": [2.37], "C11–Ru(s)": [2.15], "C13–Ru(s)": [2.41], "C15–Ru(s)": [2.18], "H19–Ru(s)": [1.66]}, "own_bonds_Å": {"C1–C5": 1.53, "C5–C8": 1.51, "C8–C9": 1.45, "C9–C11": 1.45, "C11–C13": 1.44, "C13–C15": 1.44, "C8–C17": 1.46, "C15–C17": 1.46}, "bader_charge_e": -0.4, "bader_charges_e": {"C1": 0.03, "C5": 0.05, "C8": -0.09, "C9": -0.13, "C11": -0.11, "C13": -0.12, "C15": -0.1, "C17": -0.03}, "work_function_eV": {"clean": 5.3, "with_it": 4.06}, "d_band_centre_of_the_bonded_atoms_when_clean_eV": -1.46, "largest_move_of_a_slab_atom_Å": 0.09, "wavenumbers_cm-1": "849i 50 74 86 122 136 202 209 273 309 344 348 393 478 484 544 555 641 705 747 771 794 843 862 891 914 933 953 990 1032 1040 1083 1115 1131 1213 1256 1285 1312 1323 1354 1360 1386 1389 1400 1443 1444 1843 2843 2877 2937 2944 2969 2985 3003 3012 3049 3052", "structure_Å": "C1 0.00 0.00 4.46; H2 -0.01 1.01 4.88; H3 0.84 -0.54 4.90; H4 -0.93 -0.50 4.76; C5 0.13 0.03 2.93; H6 1.09 0.49 2.64; H7 0.16 -1.01 2.54; C8 -1.01 0.77 2.25; C9 -2.27 0.08 2.08; H10 -2.27 -0.98 2.36; C11 -3.55 0.77 2.13; H12 -4.39 0.26 2.60; C13 -3.52 2.21 2.09; H14 -4.45 2.74 2.36; C15 -2.29 2.95 2.22; H16 -2.35 3.96 2.63; C17 -1.04 2.23 2.42; H18 -0.41 2.62 3.23; H19 0.26 2.95 1.68; Ru(s) -1.12 0.58 0.07; Ru(s) -3.87 0.61 0.01; Ru(s) -2.51 3.01 0.05; Ru(s) 0.20 2.96 0.02"}}, "run_times": ["a search for a fragment's poses with the learned potential PET-MAD (83 atoms): 402 s on 16 vCPUs (AMD EPYC).", "a search for a step's saddles with the learned potential PET-MAD (83 atoms): 1,062 s on 16 vCPUs (AMD EPYC).", "rev-vdW-DF2 search for a saddle and its ends in our DFT code, with the learned potential PET-MAD choosing the steps (83 atoms): 1,047 s on 16 vCPUs (AMD EPYC).", "rev-vdW-DF2 relaxation of a slab in our DFT code (64 atoms): 29 s on 16 vCPUs (AMD EPYC).", "rev-vdW-DF2 single point on a slab in our DFT code, with a search for lower electronic states, 3 runs (64 to 83 atoms): 18 to 319 s each on 16 vCPUs (AMD EPYC).", "r²SCAN+rVV10 single point on a slab in our DFT code, with a search for lower electronic states, 2 runs (64 to 83 atoms): 115 to 137 s each on 16 vCPUs (AMD EPYC).", "optB88-vdW single point on a slab in our DFT code, with a search for lower electronic states, 2 runs (64 to 83 atoms): 35 to 46 s each on 16 vCPUs (AMD EPYC).", "RPBE single point on a slab in our DFT code, with a search for lower electronic states, 2 runs (64 to 83 atoms): 31 to 53 s each on 16 vCPUs (AMD EPYC).", "searches for saddles and their ends with a learned potential, and not DFT (83 atoms): 21 s on one shared H100.", "rev-vdW-DF2 force constants of an adsorbate by finite differences in our DFT code, 4 runs (83 atoms): 364 to 410 s each on 16 vCPUs (AMD EPYC)."]}